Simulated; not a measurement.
{"formula": "MnSn(PO4)2", "space_group": "P2_1/m", "property": "band gap", "method": {"name": "HSE06, without phonons or spin–orbit coupling, but for the values that name the coupling", "program": "dft", "known_error": "In our tests on eight chalcogenides of divalent manganese, HSE06 missed the measured gap by 0.3 eV on average, and was about 1 eV too narrow in the one oxide."}, "notes": ["Whether the gap is direct is judged in the zone of the magnetic cell, which is twice as large as the crystal's primitive cell and folds its bands.", "Excitations within a partly filled d shell can absorb light far below this gap.", "That is with the moments along c, and is only an estimate, since a magnet's band edges may be other states in the two methods.", "The remaining notes are on the crystal's structure and ground state.", "r²SCAN+U can choose the wrong magnetic order, or give one to a crystal that really has none."], "structure": {"cell": {"a": 4.952, "b": 5.975, "c": 10.026, "beta": 90.64}, "sites": [["Mn", "2e", 0.0724, 0.25, 0.2234], ["Sn", "2e", 0.435, 0.25, 0.7189], ["P", "2e", 0.6069, 0.25, 0.4129], ["P", "2e", 0.8677, 0.25, 0.9042], ["O", "2e", 0.1675, 0.25, 0.8667], ["O", "2e", 0.307, 0.25, 0.395], ["O", "2e", 0.6865, 0.25, 0.5621], ["O", "2e", 0.8407, 0.25, 0.0521], ["O", "4f", 0.2864, 0.5523, 0.1676], ["O", "4f", 0.253, 0.5459, 0.6569]], "relaxed_in": "r²SCAN+U (U = 1.7 eV on Mn)", "starting_structure": "a calculated one from the Materials Project"}, "values": {"band_gap_eV": 3.03, "gap_type": "direct", "least_direct_gap_eV": 3.03, "band_gap_with_spin_orbit_eV": 3.03, "sizes_of_the_largest_moments_within_atomic_spheres_μB": {"Mn": 4.18}}, "ground_state": {"method": "r²SCAN+U", "program": "dft", "energy_above_hull_meV_per_atom": 32, "band_gap_eV": 2.03, "band_gap_with_spin_orbit_eV": 2.03, "magnetic_order": "antiferromagnetic"}, "notes_on_the_results": {"notes": ["Spin–orbit coupling doesn't change the gap in r²SCAN+U on this structure, and so is taken not to change HSE06's."]}, "run_times": {"this_property": ["HSE06 single point with band energies (48 atoms, 16 k-points, bands at 5 k-points, spin-polarised): 1.9 min on 32 vCPUs (Intel Xeon)."]}}